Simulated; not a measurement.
{"formula": "MnSb2O6", "space_group": "C2/m", "property": "Mössbauer parameters", "of": {"nucleus": "121Sb"}, "method": {"name": "r²SCAN", "program": "dft", "known_error": "In our tests its isomer shifts missed 16 measured ones by 0.5 mm/s on average, and its quadrupole couplings missed 83 measured ones of various elements, three of them Sb's, by 10% in the median."}, "notes": ["The parameters are for atoms at rest. Velocities are for the γ ray of 37.13 keV. They are calculated without the U, on the structure and in the magnetic order that r²SCAN+U gave. The coupling is eQVzz, for the ground level's tabulated quadrupole moment Q of −543 mb (Stone, IAEA, INDC(NDS)-0833, 2021). A site's number counts its element's sites in the structure's order.", "The hyperfine field rests on the calculated magnetic order, leaves out its orbital and dipolar parts, and isn't given as a value. At Sb in Pd₂MnSb it was 15% too large (Phys. Rev. C 13, OSTI 7362589).", "The isomer shift is against InSb, from the density at the nucleus by a straight line that is fitted to the measured shifts of 16 sites. In our tests that line put InSb itself at +0.47 mm/s, and not at zero. How well it ranks similar crystals hasn't been tested.", "Spin–orbit coupling is left out, which can move the gradients at and beside Sb. In our tests it moved some heavy elements' by next to nothing, and Bi's in Bi₂Se₃ by over half.", "The gradients are those of the magnetic state, whose order, uneven filling of the orbitals or slight distortion can give a site a gradient or an asymmetry that the structure's symmetry forbids.", "The remaining notes are on the crystal's structure and ground state.", "r²SCAN+U can choose the wrong magnetic order, or give one to a crystal that really has none."], "caution": "The crystal's structure or ground state is in some doubt; see the notes after the results.", "values": {"sites": {"Sb1": {"isomer_shift_mm_per_s": 6.7, "quadrupole_coupling_mm_per_s": -5.92, "Vzz_1e21_V_per_m2": 13.5, "asymmetry": 0.47, "Vzz_axis": "along b (towards a neighbouring O)", "contact_hyperfine_field_T": null}, "Sb2": {"isomer_shift_mm_per_s": 7.03, "quadrupole_coupling_mm_per_s": 4.8, "Vzz_1e21_V_per_m2": -11.0, "asymmetry": 0.3, "Vzz_axis": "at 40° to its shortest bond (to O)", "contact_hyperfine_field_T": null}, "Sb3": {"isomer_shift_mm_per_s": 6.23, "quadrupole_coupling_mm_per_s": 7.15, "Vzz_1e21_V_per_m2": -16.3, "asymmetry": 0.62, "Vzz_axis": "towards a neighbouring O", "contact_hyperfine_field_T": null}}, "mean_isomer_shift_mm_per_s": 6.55}, "structure": {"cell": {"a": 9.112, "b": 6.824, "c": 7.331, "beta": 110.65}, "sites": [["Mn", "4i", 0.3405, 0, 0.343], ["Sb", "2a", 0, 0, 0], ["Sb", "2c", 0, 0, 0.5], ["Sb", "4i", 0.3276, 0, 0.8224], ["O", "4g", 0, 0.3065, 0], ["O", "4i", 0.0927, 0, 0.2861], ["O", "4i", 0.2246, 0, 0.0223], ["O", "4i", 0.4336, 0, 0.6434], ["O", "8j", 0.1632, 0.1872, 0.659]], "relaxed_in": "r²SCAN+U (U = 1.7 eV on Mn)", "starting_structure": "a calculated one from the Materials Project"}, "ground_state": {"method": "r²SCAN+U", "program": "dft", "energy_above_hull_meV_per_atom": 60, "magnetic_order": "antiferromagnetic"}, "notes_on_the_results": {"notes": ["At Sb1 the calculation gives a contact hyperfine field of zero.", "At Sb2 the calculation gives a contact hyperfine field of size 7.2 T.", "At Sb3 the calculation gives a contact hyperfine field of size 9.5 T.", "By Löwdin's projections, Sb1's valence shell holds 1.05 s and 1.74 p electrons, of which the p orbital along the axis of Vzz holds 0.59 electrons, and the two across it 0.58 each on average; Sb2's valence shell holds 1.04 s and 1.73 p electrons, of which the p orbital along the axis of Vzz holds 0.58 electrons, and the two across it 0.58 each on average; Sb3's valence shell holds 1.06 s and 1.74 p electrons, of which the p orbital along the axis of Vzz holds 0.59 electrons, and the two across it 0.58 each on average. These counts move charge from anions to cations, so they compare only between sites with like neighbours, and to about 0.03 electron. In our tests an imbalance of under 0.2 electron followed the gradient poorly. In a few test crystals an s electron was worth about −19 mm/s of shift, and a p electron +1.", "The remaining notes are on the crystal's structure and ground state.", "The crystal lies 60 meV per atom above another structure of this formula, a measured one (COD 1530956) in space group P321.", "The electrons with a U may settle in several states, and this is the lowest that a search found in this cell.", "The crystal comes out as a metal with its U, which suits insulators: a U favours moments, and an order of charges or orbitals that would open a gap can be missed."]}, "run_times": {"this_property": ["r²SCAN single point, 3 runs (36 atoms, spin-polarised): from 64 s (24 k-points) to 12 min (240 k-points) on 16 vCPUs, summing to 16 min.", "r²SCAN single point with electric field gradients, 2 runs (36 atoms, spin-polarised): 89 s (140 k-points) and 8.1 min (270 k-points) on 16 vCPUs.", "Together these used 6.9 vCPU-hours."]}}